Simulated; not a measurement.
{"formula": "Rb4Ce3PaS8", "space_group": "R-3m", "property": "Bader charges", "method": {"name": "r²SCAN+rVV10, with Bader's analysis of the density", "program": "our DFT code", "known_error": "In our tests on over 100 crystals, our DFT code's and VASP's mean charges of an element differed by 0.01 e in the median, and by about 0.3 e at most, in perchlorates, where our DFT code's match a calculation with all the electrons."}, "notes": ["A Bader charge is not an oxidation state: in a salt it's usually smaller, and in an alloy it also counts how the atoms share the space.", "Our own script averages the atoms' charges, and gives any maximum of the density on a bond between two like atoms of a non-metal or metalloid to those atoms.", "Electrons between the atoms, as in an electride, count as an atom's unless the density has a maximum there.", "The values leave out spin–orbit coupling.", "The remaining notes are on the crystal's structure and ground state.", "Few compounds of Pa have been made, so a missing competing phase is likelier than usual.", "r²SCAN leaves the 4f electron of trivalent Ce at the Fermi level, which can make an insulator a metal. A partly filled 4f shell has several states in r²SCAN, and a calculation can end in one that is up to 0.1 eV per atom above the lowest.", "A partly filled 5f shell has several states in r²SCAN, and a calculation can end in one that is up to 0.1 eV per atom above the lowest, with another gap and another ranking of the magnetic orders.", "r²SCAN puts the filled 5f levels of protactinium too high and the empty ones too low, which can close a gap, and then makes its magnetic order unreliable.", "r²SCAN+rVV10 can give a metal moments that are too large, or that the real one lacks, and can choose the wrong order."], "caution": "The crystal's structure or ground state is in some doubt; see the notes after the results.", "values": {"mean_charges_e": {"Rb": 0.79, "Ce": 1.83, "Pa": 2.15, "S": -1.35}, "mean_basin_volumes_Å3": {"Rb": 28.0, "Ce": 21.1, "Pa": 21.5, "S": 33.8}}, "structure": {"cell": {"a": 8.416, "c": 22.834}, "sites": [["Rb", "3a", 0, 0, 0], ["Rb", "9e", 0.5, 0, 0], ["Ce", "9d", 0.5, 0, 0.5], ["Pa", "3b", 0, 0, 0.5], ["S", "6c", 0, 0, 0.2339], ["S", "18h", 0.1617, 0.8383, 0.5663]], "relaxed_in": "r²SCAN+rVV10", "starting_structure": "a calculated one from the Alexandria database"}, "ground_state": {"method": "r²SCAN+rVV10", "program": "our DFT code", "energy_above_hull_meV_per_atom": 23, "magnetic_order": "ferromagnetic"}, "notes_on_the_results": {"notes": ["The remaining notes are on the crystal's structure and ground state.", "The ground state's moments on protactinium are the spins alone, without the orbital moments that spin–orbit coupling brings. The real moments on protactinium, and their order, may be quite different, or they may vanish."]}, "run_times": {"this_property": ["Our DFT code, r²SCAN+rVV10 single point with Bader charges (16 atoms, 8×8×8 k-mesh, spin-polarised): 19 min on 16 vCPUs (Intel Xeon)."]}}